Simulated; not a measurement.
{"formula": "ZnGaON", "space_group": "P3m1", "property": "refractive index and optical absorption", "method": {"name": "r²SCAN by independent particles, moved to HSE06's gap, without excitons, local fields, phonons or spin–orbit coupling", "program": "dft"}, "notes": ["Optical spectrum by independent particles, in the DFT code with r²SCAN, without excitons, local fields, phonons or spin–orbit coupling. Every transition is moved up by 0.90 eV, which makes the least direct gap 0.96 eV, as in HSE06. That is also its band gap.", "The remaining notes are on the crystal's structure and ground state.", "The gap of an oxide of Zn, Cd, In or tetravalent Sn in r²SCAN is often half the real one."], "caution": "Some of these results are doubtful; see the notes after them.", "values": {"refractive_index_at_589_nm": null, "onset_of_direct_absorption_at_1_per_μm_eV": null}, "structure": {"cell": {"a": 6.453, "c": 10.383}, "sites": [["Zn", "1a", 0, 0, 0], ["Zn", "1b", "1/3", "2/3", 0.2636], ["Zn", "3d", 0.495, 0.505, 0.5203], ["Zn", "3d", 0.8291, 0.1709, 0.7664], ["Ga", "1a", 0, 0, 0.5094], ["Ga", "1b", "1/3", "2/3", 0.7604], ["Ga", "3d", 0.5055, 0.4945, 0.0015], ["Ga", "3d", 0.8358, 0.1642, 0.2509], ["O", "1a", 0, 0, 0.8085], ["O", "1b", "1/3", "2/3", 0.0708], ["O", "3d", 0.5079, 0.4921, 0.3136], ["O", "3d", 0.8398, 0.1602, 0.5585], ["N", "1a", 0, 0, 0.3205], ["N", "1b", "1/3", "2/3", 0.5727], ["N", "3d", 0.4947, 0.5053, 0.8215], ["N", "3d", 0.83, 0.17, 0.0708]], "relaxed_in": "r²SCAN", "starting_structure": "a calculated one from the Open Quantum Materials Database"}, "ground_state": {"method": "r²SCAN", "program": "dft", "energy_above_hull_meV_per_atom": 93, "magnetic_order": "none"}, "notes_on_the_results": {"notes": ["The unshifted direct gap is under 0.15 eV. The dipoles grow as one over that gap, and a shift doesn't shrink them, so the absorption near the edge can be far too high. So none of the figures in these notes is given as a value.", "The transition across r²SCAN's least direct gap, at Γ, is weak: its Kane energy 2|p|²/m is 0.83 eV, as a mean over polarisations (1.2 across c and 0.00 along c). That is summed over the 2 transitions within about 0.03 eV of the lowest. The first one at that point whose mean Kane energy is 1 eV or more lies 1.14 eV higher.", "Averaged over polarisations, absorption reaches 1 per μm (10⁴ cm⁻¹) at 0.96 eV, which is at the band gap of 0.96 eV, and 10 per μm at 3.90 eV. At 589 nm (2.10 eV) it is 2.5 per μm.", "Some polarisation reaches 1 per μm at 0.96 eV, and at 1.12 eV all of them do, a spread of 0.16 eV. By axis, it is first reached at 0.96 eV across c and 1.12 eV along c.", "Up to 8 eV, the mean ε₂, smoothed by 0.1 eV, has a peak of 2.4 at 1.1 eV.", "With the ions held, the mean permittivity is 5.37 in the static limit, for a long-wave index of 2.32 and a birefringence of 0.099. At 589 nm the mean refractive index is 2.18 (2.10 across c and 2.34 along c), with a birefringence of 0.240. That photon's energy lies above the direct gap, so the index there is the real part of a complex one, and can change fast with the wavelength. The mean index rises by 0.1400 from 656 to 486 nm, for an Abbe number of 8.5, which doesn't count, since the crystal absorbs at or near those wavelengths.", "Sunlight (AM1.5G) offers 50.4 mA/cm² above the band gap of 0.96 eV, of which a film 500 nm thick on a mirror, with no reflection at its front, absorbs 49.1. With only the radiative loss of a perfect absorber with that gap, the film's efficiency would be 30.4%.", "The shift exceeds the gap that it corrects, so the strength of the absorption near the edge is uncertain.", "The remaining notes are on the crystal's structure and ground state.", "The crystal lies 93 meV per atom above another structure of this formula, one from our own calculations in space group P3m1 too but with its atoms arranged differently."], "on_the_method": {"known_error": "Our tests don't cover a spectrum that fails its checks."}}, "run_times": {"this_property": ["HSE06 single point with band energies, 2 runs (32 atoms, 75 k-points): 48 s (bands at 1 k-point) and 1.7 min (bands at 4 k-points) on 32 vCPUs.", "r²SCAN single point with independent-particle optics (32 atoms, 240 k-points, 230 bands, k·p interpolation between the k-points): 64 s on 16 vCPUs (AMD EPYC).", "r²SCAN single point with independent-particle optics (32 atoms, 240 k-points, 1 k-point for the optics, 37 empty bands): 32 s on 16 vCPUs (AMD EPYC).", "Together these used 1.8 vCPU-hours."]}}